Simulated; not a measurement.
{"formula": "CsYGeBr6", "space_group": "P312", "property": "Bader charges", "method": {"name": "r²SCAN+rVV10, with Bader's analysis of the density", "program": "our DFT code", "known_error": "In our tests on over 100 crystals, our DFT code's and VASP's mean charges of an element differed by 0.01 e in the median, and by about 0.3 e at most, in perchlorates, where our DFT code's match a calculation with all the electrons."}, "notes": ["A Bader charge is not an oxidation state: in a salt it's usually smaller, and in an alloy it also counts how the atoms share the space.", "Our own script averages the atoms' charges, and gives any maximum of the density on a bond between two like atoms of a non-metal or metalloid to those atoms.", "The remaining notes are on the crystal's structure and ground state.", "The gap of a halide in r²SCAN+rVV10 is typically 25 to 35% too narrow, by our tests."], "values": {"mean_charges_e": {"Cs": 0.88, "Y": 2.09, "Ge": 1.04, "Br": -0.67}, "mean_basin_volumes_Å3": {"Cs": 40.0, "Y": 14.8, "Ge": 17.5, "Br": 41.3}}, "structure": {"cell": {"a": 7.22, "c": 7.917}, "sites": [["Cs", "1a", 0, 0, 0], ["Y", "1d", "1/3", "2/3", 0.5], ["Ge", "1f", "2/3", "1/3", 0.5], ["Br", "6l", 0.0003, 0.3713, 0.296]], "relaxed_in": "r²SCAN+rVV10", "starting_structure": "a calculated one from the Alexandria database"}, "ground_state": {"method": "r²SCAN+rVV10", "program": "our DFT code", "energy_above_hull_meV_per_atom": 44, "magnetic_order": "none"}, "notes_on_the_results": {"notes": ["The basins leave out 10% of the cell, where the density is under 0.001 electrons per bohr³."]}, "run_times": {"this_property": ["Our DFT code, r²SCAN+rVV10 single point with Bader charges (9 atoms, 5×5×5 k-mesh): 22 s on 4 vCPUs (Intel Xeon)."]}}